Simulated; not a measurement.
{"step": "Rh(cyclo[CCH2CH2CHCHCH2CH2CH])(Cp)* → Rh(Cp)* + cyclo[CCH2CH2CHCHCH2CH2CH]*", "abbreviations": {"Cp": "cyclopentadienyl, C5H5"}, "face": "Rh(100)", "about": "Part of a network of reactions for the thermal atomic layer deposition of Rh on itself. The slab was cut from the crystal at rev-vdW-DF2's lattice (a = 3.811 Å), and is 7.6 Å thick, with its lowest 60% of atoms held. In rev-vdW-DF2 its surface energy is 14% above that of the lowest face that was tried, (111). In rev-vdW-DF2's tests of this slab with Cl, CO and an adatom, a finer k-mesh than the energies' moved an energy of adsorption by up to 0.01 eV (0.6%), a wider cell (where the site was the same) by 0.007 eV (0.4%), and more held layers by 0.02 eV (1.1%), where the percentages are of those energies' mean size.", "method": "Plane-wave PAW DFT in our DFT code. rev-vdW-DF2 made the structures and vibrations, from starts that learned potentials proposed, and r²SCAN+rVV10, optB88-vdW and RPBE are single points on those structures. optB88-vdW is close kin to rev-vdW-DF2, so their agreement shows little, and RPBE has no dispersion, so it binds large fragments too weakly. A star marks what is adsorbed. Each fragment is alone in its cell on a clean face, where a film that grows is crowded and rough. Energies are electronic, with no zero-point energy unless they say so. The slab is Rh125, with its lowest 75 atoms held, in a cell of 1.82 nm² by 25 Å, with a dipole correction. Its k-mesh is 2×2 shifted for structures and 3×3 shifted for energies, which are extrapolated from a Gaussian smearing of 0.2 eV. Each energy had a search for lower electronic states. rev-vdW-DF2's also tested for a magnet, and the other methods have spin only where it found one. Wavenumbers are with the slab held still, so by the reduced mass the stretch of a bond to one of its atoms is too low, by up to about half where that atom is much the lighter. Reactants and products are each at their lowest found, and apart, from runs that aren't among those timed here. Atoms count as bonded within 1.22 times the sum of their covalent radii plus 0.1 Å, and hollows of different stacking aren't told apart.", "search": "The learned potential PET-MAD began 32 scans, and refined the lowest, which it also tried at 24 other places. Another learned potential climbed from 32 copies of the lowest tops. A second search began from a low pose of Rh(cyclo[CCH2CH2CHCHCH2CH2CH])(Cp)* that DFT had relaxed. DFT tried 2 of the lowest paths, and a lower one may exist. Moves between sites and conformers are taken to be faster than the step. One calculator jumped between all these structures, which is the likely cause of any warning on its trajectory's energy.", "known_errors": ["Against 15 barriers of small molecules on Ru, Rh, Ir and NiAl, derived from measurements (three are those of functionals that match molecular beams, one of them RPBE), the mean absolute error was 0.41 eV (46% of the mean size) in rev-vdW-DF2, 0.50 (55%) in r²SCAN+rVV10, 0.35 (39%) in optB88-vdW and 0.16 (18%) in RPBE. On average rev-vdW-DF2 put the 7 from the gas 0.56 eV (77%) too low, the 5 splittings on the surface 0.29 eV (31%) too low and the 3 recombinations 0.28 eV (22%) too high. In rev-vdW-DF2, 29 differences between them of over 0.2 eV (0.87 on average) were 58% off, and 86% had the right sign. So rev-vdW-DF2 missed our pass mark (0.2 eV and 25%, with differences under 50% off and 85% right in sign). RPBE met it. Trends between faces are barely tested. No measured case had a halogen, a precursor or a large ligand, or was on Mo or a silicide.", "In all 26 whole reactions that were checked against tabulated enthalpies (of metal halides, carbonyls and RuO₄), all four methods put the way from the gaseous precursor to the film too far uphill, by a mean 1.6 to 1.9 eV a molecule (47% to 57% of the mean size). Their spread doesn't show this error, and how it's shared among the steps is unknown.", "A random 162 steps were searched again on PET-MAD alone, about three times as hard and from another seed. In rev-vdW-DF2 its top was over 0.1 eV lower (about 14% of a typical barrier) in 24, and that much higher in 11. Only 10 of the lower ones were converged saddles that lead to the products, and those were at most 0.5 eV lower.", "As a test of the program alone, VASP made r²SCAN+rVV10 single points on the same structures for 1099 steps of smaller fragments without spin. Its barriers differed from our DFT code's by a mean 0.004 eV (0.6% of their mean size), and by at most 0.03."], "outcome": "The top is a saddle that was converged on DFT's forces, with a negative curvature along its mode. DFT relaxations from its two sides gave the structures before and after it. Those could stop at 0.05 eV/Å, so either may be a shelf and no true minimum.", "top_above_the_reactants_eV": {"rev-vdW-DF2": 0.92, "r²SCAN+rVV10": 0.94, "optB88-vdW": 0.91, "RPBE": 0.98, "range": "0.07 eV, 7% of their mean size (0.03 eV without RPBE)"}, "reaction_energy_eV": {"rev-vdW-DF2": -0.03, "r²SCAN+rVV10": -0.03, "optB88-vdW": -0.04, "RPBE": -0.45, "range": "0.42 eV, 305% of their mean size (0.01 eV without RPBE)", "signs": "too near zero to tell"}, "rates": {"about": "By transition-state theory, at kT/h over the highest in free energy of the top and the two sides, with no tunnelling, diffusion or count of equivalent paths. Where two fragments meet, a constant is per site, and is to be multiplied by both coverages. The adsorbate's atoms vibrate harmonically on a rigid slab, with imaginary modes and those under 50 cm⁻¹ raised to that, which understates the entropy of what is loosely bound.", "°C": [200, 300, 400], "forward": {"rev-vdW-DF2_zero_point_change_to_the_top_eV": -0.07, "rev-vdW-DF2_prefactor_over_the_top_at_300_°C_per_s": "1.3e+13", "log10_rate_constant_per_s": {"rev-vdW-DF2": [4.0, 5.6, 6.8], "r²SCAN+rVV10": [3.8, 5.5, 6.7], "optB88-vdW": [4.1, 5.8, 6.9], "RPBE": [3.3, 5.1, 6.3], "range": [0.8, 0.7, 0.6], "range_without_RPBE": [0.3, 0.3, 0.2]}}, "backward": {"rev-vdW-DF2_zero_point_change_to_the_top_eV": -0.09, "rev-vdW-DF2_prefactor_over_the_top_at_300_°C_per_s": "1.4e+12", "log10_rate_constant_per_s": {"rev-vdW-DF2": [2.9, 4.6, 5.7], "r²SCAN+rVV10": [2.7, 4.4, 5.6], "optB88-vdW": [2.9, 4.6, 5.7], "RPBE": [-2.2, 0.3, 2.1], "range": [5.1, 4.3, 3.6], "range_without_RPBE": [0.2, 0.2, 0.1]}}}, "in_rev-vdW-DF2": {"apart": {"Rh(cyclo[CCH2CH2CHCHCH2CH2CH])(Cp)*": "Rh to 4 Rh; C to 1 Rh (×7); H to 1 Rh", "Rh(Cp)*": "Rh to 4 Rh", "cyclo[CCH2CH2CHCHCH2CH2CH]*": "C to 2 Rh (×3); H to 1 Rh; C to 1 Rh"}, "along_the_path": {"before": {"eV_against_the_top_on_the_structures_mesh": -0.12, "parting_Rh1–C12_Å": 2.15, "bonded": "Rh to 4 Rh; C to 1 Rh (×6)"}, "top": {"eV_against_the_top_on_the_structures_mesh": 0.0, "parting_Rh1–C12_Å": 2.61, "bonded": "Rh to 4 Rh; C to 1 Rh (×6)"}, "after": {"eV_against_the_top_on_the_structures_mesh": -0.07, "parting_Rh1–C12_Å": 3.14, "bonded": "Rh to 4 Rh; C to 2 Rh (×4); C to 1 Rh (×2); H to 1 Rh"}}, "at_the_top": {"bonds_to_the_slab_Å": {"Rh1–Rh(s)": [2.52, 2.62, 2.65, 2.67], "C2–Rh(s)": [2.18], "C4–Rh(s)": [2.17], "C12–Rh(s)": [2.01], "C13–Rh(s)": [2.18], "C21–Rh(s)": [2.23], "C23–Rh(s)": [2.15]}, "own_bonds_Å": {"C2–C4": 1.46, "Rh1–C6": 2.23, "C4–C6": 1.48, "Rh1–C8": 2.09, "C6–C8": 1.44, "Rh1–C10": 2.27, "C2–C10": 1.48, "C8–C10": 1.44, "C12–C13": 1.42, "C13–C15": 1.52, "C15–C18": 1.54, "C18–C21": 1.52, "C21–C23": 1.42, "C23–C25": 1.52, "C12–C28": 1.52, "C25–C28": 1.55}, "bader_charge_e": -0.26, "bader_charges_e": {"Rh1": 0.17, "C2": -0.12, "C4": -0.1, "C6": -0.08, "C8": -0.09, "C10": -0.07, "C12": -0.2, "C13": -0.11, "C15": 0.05, "C18": 0.04, "C21": -0.12, "C23": -0.08, "C25": 0.05, "C28": 0.02}, "work_function_eV": {"clean": 5.37, "with_it": 4.22}, "d_band_centre_of_the_bonded_atoms_when_clean_eV": -1.69, "largest_move_of_a_slab_atom_Å": 0.21, "wavenumbers_cm-1": "81i 56 65 87 102 125 142 160 165 177 192 199 234 258 265 287 294 325 334 387 393 476 512 523 570 624 659 694 725 735 740 762 776 790 800 804 805 840 845 846 861 935 936 946 962 975 978 1005 1015 1020 1042 1096 1139 1147 1173 1178 1189 1201 1226 1243 1259 1265 1274 1306 1317 1327 1329 1343 1352 1364 1384 1408 1416 1443 2648 2674 2760 2784 2825 2873 2884 2891 2924 2929 2940 2964 2971 3086 3115 3118", "structure_Å": "Rh1 0.00 0.00 1.81; C2 -1.45 -2.49 2.09; H3 -1.71 -3.57 2.14; C4 -2.46 -1.45 2.13; H5 -3.54 -1.67 2.18; C6 -1.89 -0.34 2.94; H7 -2.47 0.53 3.23; C8 -0.70 -0.81 3.60; H9 -0.23 -0.40 4.49; C10 -0.29 -1.98 2.87; H11 0.59 -2.58 3.09; C12 2.09 1.56 1.85; C13 3.30 0.87 2.12; H14 3.25 -0.23 1.97; C15 4.31 1.30 3.17; H16 4.88 0.40 3.47; H17 3.78 1.64 4.07; C18 5.36 2.34 2.75; H19 6.09 1.83 2.07; H20 5.97 2.59 3.65; C21 4.98 3.67 2.13; H22 5.87 4.34 2.08; C23 3.75 4.37 2.31; H24 3.85 5.47 2.35; C25 2.61 3.86 3.17; H26 1.97 4.73 3.41; H27 3.03 3.53 4.13; C28 1.64 2.79 2.63; H29 0.86 3.32 2.03; H30 1.05 2.41 3.49; Rh(s) -1.48 1.33 0.02; Rh(s) -1.52 -1.43 0.18; Rh(s) 1.22 1.34 0.05; Rh(s) 1.24 -1.44 0.01; Rh(s) 3.89 1.27 0.05; Rh(s) 3.88 3.97 0.21"}}, "notes": ["Whatever has over nine atoms other than H is in a wider cell than the rest. Each energy is taken against its own cell's clean slab."], "doubts": ["Some of these results are doubtful; see the notes after them."], "notes_on_the_results": {"doubts": ["Rh(cyclo[CCH2CH2CHCHCH2CH2CH])(Cp)* has a ring that lies on the slab, and holds its Rh by only one carbon, so it's well on the way to splitting."]}, "run_times": ["a search for a fragment's poses with the learned potential PET-MAD (155 atoms): 2,282 s on 16 vCPUs (AMD EPYC).", "a search for a step's saddles with the learned potential PET-MAD, 2 runs (155 atoms): 4,143 to 12,748 s each on 16 vCPUs (AMD EPYC, Intel Xeon).", "rev-vdW-DF2 search for a saddle and its ends in our DFT code, with the learned potential PET-MAD choosing the steps, 2 runs (155 atoms): 1,464 to 3,411 s each on 16 vCPUs (AMD EPYC, Intel Xeon).", "rev-vdW-DF2 relaxation of a slab in our DFT code (125 atoms): 209 s on 16 vCPUs (Intel Xeon).", "a run of our DFT code that needed more memory, 2 runs (125 to 155 atoms): 515 to 912 s each on 16 vCPUs (Intel Xeon).", "rev-vdW-DF2 single point on a slab in our DFT code, with a search for lower electronic states, 2 runs (125 to 155 atoms): 411 to 1,073 s each on 32 vCPUs (AMD EPYC, Intel Xeon).", "r²SCAN+rVV10 single point on a slab in our DFT code, with a search for lower electronic states, 2 runs (125 to 155 atoms): 561 to 598 s each on 16 vCPUs (Intel Xeon).", "optB88-vdW single point on a slab in our DFT code, with a search for lower electronic states, 2 runs (125 to 155 atoms): 151 to 248 s each on 16 vCPUs (AMD EPYC, Intel Xeon).", "RPBE single point on a slab in our DFT code, with a search for lower electronic states, 2 runs (125 to 155 atoms): 176 to 285 s each on 16 vCPUs (Intel Xeon).", "rev-vdW-DF2 single point on a slab in our DFT code, with a search for lower electronic states (125 atoms): 210 s on 16 vCPUs (Intel Xeon).", "searches for saddles and their ends with a learned potential, and not DFT (155 atoms): 30 s on one shared H100.", "rev-vdW-DF2 force constants of an adsorbate by finite differences in our DFT code, 5 runs (155 atoms): 1,459 to 4,085 s each on 16 vCPUs (AMD EPYC, Intel Xeon)."]}